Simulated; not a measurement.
{"formula": "Ag2CdSnSe2S2", "space_group": "Fmm2", "property": "point defect", "of": {"defect": "N on Se's site"}, "method": {"name": "HSE06 supercell at one k-point, with the atoms held where r²SCAN+rVV10 left them after a search in PBEsol, and corrected for its size", "program": "VASP 6.6.1, with our DFT code for the band gap and the permittivities, and pydefect 0.10.1 for the correction"}, "notes": ["Charges from +1 to −1 were calculated, in a supercell of 48 atoms whose images lie 11.1 Å apart. There, at one mean-value k-point, away from Γ, VASP relaxed nine defect structures with PBEsol, and then, with r²SCAN+rVV10, the best at each charge that the defect held. A relaxation stops, often at its first step in the second functional, once it is predicted to gain under 4 meV more in the first or 8 meV in the second, and that gain is counted. One that runs out of steps may have up to 50 meV left. The size correction (after Kumagai and Oba) uses a static permittivity of 9.5 to 10.8 by axis, from our DFT code's perturbation theory with r²SCAN. That functional gives this crystal a direct gap of only 0.35 eV, so the permittivity is a rough one, from a coarse k-mesh that avoids the points of high symmetry.", "Only the nearest neighbours are listed, so longer bonds may be left out.", "The remaining notes are on the crystal's structure and ground state.", "r²SCAN+rVV10 puts Cu's and Ag's filled d levels too high, so such a compound's gap is typically 0.6 to 1.1 eV too narrow, and can close."], "caution": "Some of these results are doubtful; see the notes after them.", "values": {"host_band_gap_eV": 0.91, "stable_charges": [0, -1], "transition_levels": [{"charges": "0/-1", "above_valence_band_eV": 0.47, "below_conduction_band_eV": 0.43}]}, "structure": {"cell": {"a": 8.147, "b": 8.372, "c": 12.096}, "sites": [["Ag", "8b", 0.25, 0.25, 0], ["Cd", "4a", 0, 0, 0.2307], ["Sn", "4a", 0, 0, 0.7364], ["Se", "8c", 0, 0.2445, 0.8604], ["S", "8d", 0.2376, 0, 0.6143]], "relaxed_in": "r²SCAN+rVV10", "starting_structure": "a calculated one from the Open Quantum Materials Database"}, "ground_state": {"method": "r²SCAN+rVV10", "program": "our DFT code", "energy_above_hull_meV_per_atom": 24, "magnetic_order": "none"}, "notes_on_the_results": {"notes": ["VASP then ran HSE06 on two of the defect's structures and on the perfect cell, with the atoms held. Those are the states that were stable in r²SCAN or might become so, and the hybrid hasn't tested any other charge. The valence-band top is the perfect cell's highest level, moved by r²SCAN's step from its k-point to the true top, and the gap of 0.9 eV is HSE06's by our DFT code. These values leave out spin–orbit coupling, which hardly changes the ground state's gap.", "As the Fermi level rises through the gap, the defect's charge goes from 0 to −1. (0/−1) lies 0.47 eV above the valence-band top and 0.43 eV below the conduction-band bottom. No positive state was found to be stable in the gap.", "Counting from the valence-band top, the study from r²SCAN+rVV10's energies, in the same gap, has (0/−1) at 0.61 eV.", "At a charge of −1, it has 1 Sn at 2.01 Å, 1 Cd at 2.18 Å and 2 Ag at 2.22 Å, where Se had 1 Sn at 2.54 Å, 2 Ag at 2.65 Å and 1 Cd at 2.65 Å. At a charge of 0, with one unpaired electron and 43% of the atoms' spin on one N, it has 1 Sn at 2.04 Å, 2 Ag at 2.16 Å and 1 Cd at 2.24 Å, where Se had 1 Sn at 2.54 Å, 2 Ag at 2.65 Å and 1 Cd at 2.65 Å, and lies 0.4 Å off the site, and 2 Ag atoms have moved 0.9 Å towards the defect's site.", "At a charge of +1 at least one starting structure didn't settle, or rearranged the whole cell, and is left out."], "on_the_method": {"known_error": "Only two deep acceptors' levels were checked, which were 0.06 and 0.13 eV deeper than measured."}}, "run_times": {"this_property": ["Our DFT code, r²SCAN single point, 2 runs (8 atoms): 11 s (45 k-points) and 28 s (180 k-points) on 4 vCPUs (AMD EPYC).", "Our DFT code, r²SCAN single point with band energies, 3 runs (8 atoms, 128 k-points): from 12 s (bands at 4 k-points) to 45 s (bands at 110 k-points) on 4 vCPUs (AMD EPYC), summing to 77 s.", "Our DFT code, HSE06 single point with band energies (8 atoms, 75 k-points, bands at 1 k-point): 93 s on 16 vCPUs (AMD EPYC).", "Our DFT code, HSE06 single point (8 atoms, 75 k-points): 62 s on 16 vCPUs (AMD EPYC).", "Our DFT code, r²SCAN single point with band energies (8 atoms, 5×5×5 k-mesh, bands at 4 k-points): 15 s on 4 vCPUs (AMD EPYC).", "Our DFT code, r²SCAN DFPT permittivity and Born charges with their ground state (8 atoms, 45 k-points): 8.3 min on 4 vCPUs (AMD EPYC).", "Our DFT code, r²SCAN DFPT Γ-point phonons with their ground state (8 atoms, 45 k-points): 12 min on 16 vCPUs (AMD EPYC).", "pydefect, finite-size charge corrections, 13 runs: 1 to 3 s each on 4 vCPUs (AMD EPYC), summing to 27 s.", "Its runs, timed or not, include those on the perfect crystal, and the semilocal search for the defect's structures."]}}